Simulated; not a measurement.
{"formula": "Ti4Co5In", "space_group": "P4/mmm", "property": "magnetic ground state among collinear orders", "method": {"name": "r²SCAN", "program": "dft", "known_error": "On metals of V to Ni other than oxides and halides in our tests, it told rightly whether a magnet has a net moment or is an antiferromagnet in 82 of 96, made strong magnets' net moments 14% too large on average, and gave moments to 13 of 22 that have no magnetic order. Its competing phases and elements may have used any of our builds. Put on one zero, their energies agreed within 0.13 meV per atom in nine of ten, but about one magnetic run in fifty ended in another state."}, "notes": ["The moments are spins alone, and a site's is that within a sphere whose radius is about 0.4 of its atom's shortest bond.", "A label such as Ti1 counts that element's sites, in the structure's order.", "The polarisation is averaged over about 0.1 eV.", "Moments that are too large can reverse the polarisation's sign, as they do in iron.", "r²SCAN puts the magnetic metals Cr, Fe and Co too low in energy beside many of their compounds, so one that has been made can seem unstable, most of all where that element is among its competing phases.", "In our tests r²SCAN made most magnetic metals' net moments too large, a few by over half. A weak moment can be several times too large, and even a large one may not be real."], "caution": "Some of these results are doubtful; see the notes after them.", "structure": {"cell": {"a": 3.007, "c": 15.143}, "sites": [["Ti", "2g", 0, 0, 0.0989], ["Ti", "2g", 0, 0, 0.2968], ["Co", "1c", 0.5, 0.5, 0], ["Co", "2h", 0.5, 0.5, 0.1954], ["Co", "2h", 0.5, 0.5, 0.3836], ["In", "1b", 0, 0, 0.5]], "relaxed_in": "r²SCAN", "starting_structure": "a calculated one from the Alexandria database"}, "values": {"magnetic_order": "ferromagnetic", "kind_of_order_is_decided_in_this_method": true, "net_moment_μB_per_formula_unit": 4.19, "magnetisation_T": 0.36, "site_moments_μB": {"Ti1": -0.34, "Ti2": -0.28, "Co1": 1.45, "Co2": 1.39, "Co3": 1.18}, "spin_polarisation_at_fermi_level_percent": 58, "list_of_orders": [{"order": "parallel spins", "energy_meV_per_magnetic_atom": 0}, {"order": "spins opposed in all of the Co2–Co3 pairs at 2.85 Å, none of the Co1–Co2 pairs at 2.96 Å, none of the Co1–Co1 pairs at 3.01 Å and none of the Co3–Co3 pairs at 3.52 Å", "energy_meV_per_magnetic_atom": 7.2}, {"order": "spins opposed in none of the Co2–Co3 pairs at 2.85 Å, none of the Co1–Co2 pairs at 2.96 Å, none of the Co1–Co1 pairs at 3.01 Å and all of the Co3–Co3 pairs at 3.52 Å", "energy_meV_per_magnetic_atom": 28}]}, "ground_state": {"method": "r²SCAN", "program": "dft", "energy_above_hull_meV_per_atom": 29}, "notes_on_the_results": {"notes": ["By their coarse meshes of k-points, the list's energies can be several meV off.", "The opposed moments on Ti are too small to count in the order's name, and over 0.5 μB they would make it ferrimagnetic.", "This is the lowest state found from 27 collinear starts. The list's distances and energies, per Co, are from rougher runs with fewer k-points, on the structure relaxed from parallel spins. With the two compared states relaxed and with the full k-points, the best other state lies 5.4 meV per Co higher. The list leaves out further states, from +40 up."]}}